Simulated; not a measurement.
{"property": "capture of carriers at a defect's level", "host": "β-Si₃N₄", "formula": "Si3N4", "space_group": "P6_3/m", "defect": "Ti on a site of Si next to a vacancy of N", "symbol": "Ti_Si–v_N", "level": "(+1/0)", "lies_on": "site 1 of N's 2 kinds (3 Si at a mean 1.73 Å in the crystal)", "series": ["Capture at the levels of Ti_Si–v_N in β-Si₃N₄", "Capture at the (+1/0) level of Ti_Si in β-Si₃N₄, alone and with a neighbouring defect", "Capture at the (+1/0) level of v_N in β-Si₃N₄, alone and with a neighbouring defect"], "method": "Every value is calculated by DFT, and not measured, in our plane-wave PAW DFT code. Each is under its method's name: the screened hybrid HSE06; DD-r²SCAN, which is r²SCAN with a share of 1/ε∞ = 0.248 of unscreened exact exchange; the middle-range hybrid HISS; or plain r²SCAN, whose gap is too narrow. The cell has 168 sites, on r²SCAN's lattice, with one mean-value k-point and smooth cutoffs centred on 480 eV (HSE06 and HISS) and 510 eV (DD-r²SCAN and r²SCAN). Each charge's start came from a search of many sites, shapes and spins in r²SCAN and HSE06, on an earlier build. HSE06 relaxed those starts. To find two states that a downhill path joins, one charge's structure is then given the other charge and relaxed. Each method relaxed both states at those spins, and followed each along the line through the minima, with closed shells kept unpolarised. Lower electronic states were searched for at both minima's structures, and not at the other points. The points take a looser SCF tolerance than the default, which moved a test's energy by under 0.2 meV. Where the carrier leaves its orbital on the defect, the difference of the two curves is extended as a straight line. Levels have Kumagai and Oba's correction (Phys. Rev. B 89, 195205), and count from that method's own band edges. The ions beyond the cell are added, as a second vibration that a point charge displaces, to the relaxation energies, Huang–Rhys factors, light, barriers and cross-sections. Cross-sections follow Alkauskas, Yan and Van de Walle (Phys. Rev. B 90, 075202), on each method's anharmonic curves. All take HSE06's electron–phonon coupling with the bands within 26 meV of the edge, uncorrected for the cell's charge, and a point charge's Sommerfeld factor at HSE06's harmonic mean mass. That analysis is by our own code. There is no spin–orbit coupling, dispersion term, vibrational entropy or narrowing of the gap by vibrations.", "lab_check": {"result": "This kind missed most of the marks that were set before it was compared with measurements. Only its levels passed. The figures are HSE06's, mostly for Si, Ge and GaN, and no gate oxide or silicon nitride was checked.", "levels": "Passed in HSE06 and DD-r²SCAN, and missed in the other two. 55 of 57 were found, and missed by 0.13 eV on average (10% of the gap), and by up to 0.67. DD-r²SCAN's missed by 0.13, HISS's by 0.18 and r²SCAN's by 0.28. Differences within a host missed by 0.14 eV, which is 90% of their mean size, though those over 0.2 eV had the right sign in 93% of pairs. The only three in oxides (Ga₂O₃ and ZnO) were all about 0.4 eV too shallow (34 to 71% of their depth). HSE06's gaps of GaN and AlN are 8% too narrow, and the other hybrids' 5 to 16% too wide. Oxides' gaps may be further off.", "relaxation_energies": "Missed. 20 were too large by 0.17 eV on average (53% of the measured mean), as an offset and not a factor, and the other hybrids' were larger still. In GaN about 0.07 eV of that comes from how the measured ones are defined. Changes within a host were good to 28%, and those over 0.1 eV had the right sign in 96% of pairs. Ten phonon energies were 37% too low, largely as they leave out the ions beyond the cell.", "light": "Missed. All 16 energies were too low, by 0.45 eV on average (17%; DD-r²SCAN's missed by 12% and HISS's by 11%) and by up to 1.3 in ZnO, though changes over 0.2 eV within a host all had the right sign. Ten widths in GaN were within 11% on average, but their order was unreliable.", "cross_sections": "Missed badly. 30 of 44 got a value. The 16 that release under three times their relaxation energy were off by a median factor of 10, and by up to 10⁵. The other 14 were off by a median factor of about 6,000, and by up to 10¹⁰ or more, nearly all too low, as were all 7 at attractive centres.", "barriers": "Missed. The cross-sections' own had a value for only 11, which missed by 0.02 eV on average, or as much as their size. Of the 16 classical barriers on the curves, 8 were under 0.1 eV, and the rest were 0.12 to 2.3 eV. So a high barrier or a small cross-section here doesn't show that the real capture is slow."}, "known_error": "A random sample, of 69 levels of 25 defects, was repeated in HSE06 in a cell about twice as large, at one k-point. In gaps over 2 eV the levels moved by 0.3% of the gap on average, the relaxation energies by 1.5% of their mean and the barriers by 5% of theirs. In narrower gaps those were 1.3%, 7% and 27%, the last mostly in a few cases. Cross-sections typically moved under twofold, but at worst by over 10⁵ (in Ge). By the later, fuller set of those repeats, about one in nine distances between the minima, and one in seven Huang–Rhys factors, moved by 10% or more. Searching 26 crossings in all coordinates changed their barriers by about 20% of their mean, and lowered 5 by over 0.1 eV. In a small cell, VASP's HSE06 repeated 172 sums of the two relaxation energies to 0.3% of their mean in the wider gaps, and to 0.5% in the narrower. In one more it ended in another electronic state, and was 55% higher. A barrier that rests on an extended curve is rough. Searching 61 defects again, with three times the random moves, found a lower state at 7 of their 183 stable charges (4%).", "definitions": "Q is the mass-weighted distance along the straight line from the higher charge's minimum (x = 0) to the lower's (x = 1). A charge's relaxation energy is its energy at the other's structure above its own minimum. Its phonon energy is from the cell's curvature along Q about that minimum, and its Huang–Rhys factor counts the phonons in its relaxation. A barrier on the curves is the least classical energy at which the two states meet, with the carrier at its band's edge. Tunnelling or a crossing off the line can make a real activation energy far lower, and a repulsive centre's field adds to it. Marcus's is (released − λ)²/4λ, for the mean relaxation energy λ, where the two are within twofold. A capture is inverted if it releases more than the final charge's relaxation energy. Light's energies are vertical ones, between the level and that band's edge. They're given where they lie in the gap and both charges keep the carrier on the defect, and don't show that it glows. A width is at half height, for a Gaussian. It takes one vibration along the line for all those in the cell, and so is narrower than they would give wherever soft and stiff ones both take part. A cross-section is for direct capture by many phonons alone, into one final structure, and is the coefficient over √(3kT/m), with the density-of-states mass. It leaves out capture through excited or hydrogen-like states, other vibrations, Auger capture and light, so a real one can be far larger. The carrier is taken to be in its band, though many oxides trap holes by themselves. A host's atom between the sites, with an empty site beside it, has sometimes just swung aside by about 1 Å, with its bonds whole. A small v is a vacancy.", "band_gap_eV": {"HSE06": 5.77, "DD-r²SCAN": 6.95, "HISS": 6.62, "r²SCAN": 4.99}, "level_above_valence_band_eV": {"HSE06": 1.87, "DD-r²SCAN": 2.3, "HISS": 2.16, "r²SCAN": 1.32}, "distance_between_the_minima_u½Å": {"HSE06": 1.45, "DD-r²SCAN": 1.42, "HISS": 1.33, "r²SCAN": 1.48}, "longest_move_of_an_atom_Å": {"HSE06": 0.17, "DD-r²SCAN": 0.17, "HISS": 0.16, "r²SCAN": 0.16}, "part_of_each_relaxation_energy_from_ions_beyond_the_cell_eV": 0.21, "states": [{"charge": 1, "net_spin_μB": 0, "structure_in_HSE06": "One Ti lies on a 4-fold site of Si, with 4 N at 1.85 to 2.77 Å. A 3-fold site of N is empty, 1.58 Å from the Ti.", "relaxation_energy_eV": {"HSE06": 0.79, "DD-r²SCAN": 0.82, "HISS": 0.83, "r²SCAN": 0.74}, "phonon_energy_meV": {"HSE06": 48, "DD-r²SCAN": 50, "HISS": 55, "r²SCAN": 45}, "Huang_Rhys_factor": {"HSE06": 14.0, "DD-r²SCAN": 14.0, "HISS": 13.0, "r²SCAN": 14.0}}, {"charge": 0, "net_spin_μB": 1, "structure_in_HSE06": "One Ti lies 0.35 Å from a 4-fold site of Si, with 4 N at 1.91 to 2.74 Å. A 3-fold site of N is empty, 1.42 Å from the Ti.", "relaxation_energy_eV": {"HSE06": 0.79, "DD-r²SCAN": 0.82, "HISS": 0.84, "r²SCAN": 0.76}, "phonon_energy_meV": {"HSE06": 49, "DD-r²SCAN": 51, "HISS": 55, "r²SCAN": 47}, "Huang_Rhys_factor": {"HSE06": 13.0, "DD-r²SCAN": 14.0, "HISS": 13.0, "r²SCAN": 13.0}}], "electron_capture": {"reaction": "Ti_Si–v_N(+1) + e⁻ → Ti_Si–v_N(0)", "centre": "attractive", "energy_released_eV": {"HSE06": 3.9, "DD-r²SCAN": 4.65, "HISS": 4.46, "r²SCAN": 3.67}, "barrier_rests_on_an_extended_curve_in": "HSE06, DD-r²SCAN, HISS and r²SCAN", "barrier_on_the_curves_eV": {"HSE06": "over 2.5", "DD-r²SCAN": "over 2.5", "HISS": "over 2.5", "r²SCAN": "over 2.5"}, "Marcus's_barrier_eV": {"HSE06": "over 2.5", "DD-r²SCAN": "over 2.5", "HISS": "over 2.5", "r²SCAN": "over 2.5"}, "emitted_light_eV": {"HSE06": 3.11, "DD-r²SCAN": 3.82, "HISS": 3.62, "r²SCAN": 2.91}, "its_width_at_0_K_eV": {"HSE06": 0.55, "DD-r²SCAN": 0.56, "HISS": 0.58, "r²SCAN": 0.54}, "absorbed_light_that_frees_the_carrier_eV": {"HSE06": 4.69, "DD-r²SCAN": 5.47, "HISS": 5.29, "r²SCAN": 4.41}, "doubts_on_the_cross_section": "In HSE06 the capture releases over three times its relaxation energy, where one vibration gives far too little, and other routes usually take over. An attractive centre often captures much faster through its hydrogen-like states.", "direct_multiphonon_cross_section_at_300_K_cm²": {"HSE06": "under 1e-24", "DD-r²SCAN": "under 1e-24", "HISS": "under 1e-24", "r²SCAN": "under 1e-24"}, "in_HSE06": {"coupling_eV_per_u½Å": 0.012, "coupling_taken_at": "Ti_Si–v_N(0)", "Sommerfeld_factor_at_300_K": 14.0}}, "hole_capture": {"reaction": "Ti_Si–v_N(0) + h⁺ → Ti_Si–v_N(+1)", "centre": "neutral", "energy_released_eV": {"HSE06": 1.87, "DD-r²SCAN": 2.3, "HISS": 2.16, "r²SCAN": 1.32}, "Marcus's_barrier_eV": {"HSE06": 0.37, "DD-r²SCAN": 0.67, "HISS": 0.53, "r²SCAN": 0.11}, "emitted_light_eV": {"HSE06": 1.08, "DD-r²SCAN": 1.48, "HISS": 1.33, "r²SCAN": 0.58}, "its_width_at_0_K_eV": {"HSE06": 0.55, "DD-r²SCAN": 0.56, "HISS": 0.58}, "absorbed_light_that_frees_the_carrier_eV": {"HSE06": 2.65, "DD-r²SCAN": 3.13, "HISS": 3.0, "r²SCAN": 2.08}, "doubts_on_the_cross_section": "With the coupling at Ti_Si–v_N(0) instead, HSE06 gives 5.2e-20 cm².", "direct_multiphonon_cross_section_at_300_K_cm²": {"HSE06": 2e-18, "DD-r²SCAN": 2.6e-20, "HISS": 1.6e-19, "r²SCAN": 1.4e-16}, "its_range_among_the_hybrids_in_decades": 1.9, "in_HSE06": {"coupling_eV_per_u½Å": 0.015, "coupling_taken_at": "Ti_Si–v_N(+1)", "Sommerfeld_factor_at_300_K": 1.0, "coefficient_at_300_K_cm³_per_s": 2.3e-11, "cross_section_cm²": {"150 K": 1.6e-18, "450 K": 3.5e-18}, "its_activation_energy_near_300_K_eV": 0.02}}, "agreement_between_methods": {"the_level_lies": {"in the gap's lower half": "HSE06, DD-r²SCAN, HISS and r²SCAN"}, "the_lower_barrier_on_the_curves_is": {"the hole's": "HSE06, DD-r²SCAN, HISS and r²SCAN"}, "the_electron's_capture_is": {"inverted": "HSE06, DD-r²SCAN, HISS and r²SCAN"}, "the_hole's_capture_is": {"inverted": "HSE06, DD-r²SCAN, HISS and r²SCAN"}, "range_of_λ_among_the_hybrids_as_percent_of_its_mean": 6}, "atoms_in_HSE06": {"orbital_that_takes_the_carrier": "By Löwdin's projections at x = 0.5 and one k-point, which can make like atoms differ, it has 61% on Ti1 (mostly d), 8% on N3 (mostly p), 8% on Si1 (mostly p) and 6% on Si2 (mostly p), and 1% on the half of the atoms that is furthest from the defect.", "bonds_and_near_distances_that_change_most_Å_from_+1_to_0": ["Si2–Ti1 2.959 → 2.773", "Si1–Ti1 2.835 → 2.661", "N3–Ti1 1.887 → 2.001", "N1–Ti1 1.851 → 1.913", "N2–Ti1 1.851 → 1.913", "Si4–N3 1.747 → 1.708", "N3–Si3 1.747 → 1.707", "Si2–N5 1.715 → 1.747"], "shortest_distances_between_a_vacancy's_neighbours_Å": ["Si–Ti 2.83 → 2.66 (3.00 in the perfect crystal)", "Si–Ti 2.96 → 2.77 (3.00 in the perfect crystal)", "Si–Si 2.91 → 2.90 (3.00 in the perfect crystal)"], "columns": "atom | place at x = 0, in Å from the defect's middle | move to x = 1, in Å | moments at x = 0 and 1, in μB | Bader charges likewise", "nearest_atoms": ["Ti1 | -0.15 -0.78 0.00 | -0.02 0.17 0.00 | 0.00 0.61 | 2.04 1.87", "Si1 | -1.15 1.88 0.00 | -0.02 -0.02 0.00 | 0.00 0.08 | 2.39 2.29", "Si2 | 1.74 1.50 0.00 | -0.04 -0.07 0.00 | 0.00 0.09 | 2.46 2.32", "N1 | -0.92 -1.46 -1.54 | -0.01 0.04 -0.02 | 0.00 0.00 | -2.08 -2.16", "N2 | -0.92 -1.46 1.54 | -0.01 0.04 0.02 | 0.00 0.00 | -2.08 -2.16", "N3 | 1.55 -1.59 0.00 | 0.01 -0.02 0.00 | 0.00 0.05 | -2.08 -2.21", "N4 | -2.48 0.72 0.00 | -0.07 0.03 0.00 | 0.00 0.04 | -2.35 -2.36", "N5 | 1.55 3.20 0.00 | 0.00 -0.03 0.00 | 0.00 0.00 | -2.38 -2.38", "Si3 | 2.37 -2.09 -1.46 | -0.01 0.00 0.03 | 0.00 0.01 | 3.19 3.19", "Si4 | 2.37 -2.09 1.46 | -0.01 0.01 -0.03 | 0.00 0.01 | 3.19 3.19"]}, "curves_in_HSE06": {"columns": "x | Q in u½Å | the cell's energy in eV above its own minimum, of Ti_Si–v_N(+1) | of Ti_Si–v_N(0). Brackets mark a point that the curve leaves out, as one charge's electrons are changing their state there or before it, and a dash one that wasn't obtained.", "points": ["-2.18 | -3.15 | 2.586 | –", "-1.58 | -2.29 | 1.392 | (3.601)", "-1.03 | -1.49 | 0.596 | 2.306", "-0.49 | -0.71 | 0.138 | 1.278", "0.00 | 0.00 | 0.000 | 0.583", "0.25 | 0.36 | 0.036 | 0.331", "0.50 | 0.72 | 0.144 | 0.149", "0.75 | 1.09 | 0.325 | 0.038", "1.00 | 1.45 | 0.579 | 0.000", "1.49 | 2.15 | 1.283 | 0.144", "1.99 | 2.88 | 2.297 | 0.607", "2.49 | 3.60 | 3.592 | 1.409", "3.01 | 4.35 | (5.096) | 2.610"]}, "host_crystal": {"primitive_cell_Å": ["0.0000 0.0000 -2.9061", "3.8027 -6.5865 0.0000", "-7.6055 0.0000 0.0000"], "supercell_matrix": [[0, 2, 1], [0, 1, -1], [-4, -1, 0]], "nearest_image_Å": 13.2, "means_over_directions_in_r²SCAN": {"optical_permittivity": 4.02, "static_permittivity": 7.75, "mean_longitudinal_optical_phonon_meV": 130}, "masses_of_one_band_and_valley_in_HSE06": {"electron": {"density_of_states": 0.71, "harmonic_mean": 0.47}, "hole": {"density_of_states": 1.0, "harmonic_mean": 0.96}}}, "run_times": ["HSE06 relaxation and search for lower electronic states in our DFT code, 3 runs (167 atoms): 18 to 27 s each on one H100.", "HSE06 in our DFT code: both charges' relaxations, the points of both curves, and the searches for lower electronic states (167 atoms): 248 s on one H100.", "HSE06 relaxation of the perfect supercell, and band edges in the primitive cell, in our DFT code (168 atoms): 27 s on one H200.", "HSE06 electron–phonon couplings with the band edges in our DFT code (167 atoms): 99 s on one H100.", "DD-r²SCAN in our DFT code: both charges' relaxations, the points of both curves, and the searches for lower electronic states (167 atoms): 174 s on one H100.", "DD-r²SCAN relaxation of the perfect supercell, and band edges in the primitive cell, in our DFT code (168 atoms): 17 s on one H200.", "HISS in our DFT code: both charges' relaxations, the points of both curves, and the searches for lower electronic states (167 atoms): 280 s on one H100.", "HISS relaxation of the perfect supercell, and band edges in the primitive cell, in our DFT code (168 atoms): 37 s on one H200.", "r²SCAN in our DFT code: both charges' relaxations, the points of both curves, and the searches for lower electronic states (167 atoms): 554 s on 32 vCPUs (Intel Xeon 6975P-C).", "r²SCAN relaxation of the perfect supercell, and band edges in the primitive cell, in our DFT code (168 atoms): 12 s on 32 vCPUs (AMD EPYC)."]}